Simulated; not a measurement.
{"formula": "La2CuMnSe5", "space_group": "Cmc2_1", "property": "pair of antisites", "of": {"defect": "Cu and Mn on each other's sites", "charge": 0}, "method": {"name": "r²SCAN supercell, relaxed in a fixed cell", "program": "dft", "known_error": "It wasn't checked against measurement; in our tests larger cells changed it by up to 0.52 eV, and may change it by more where the two atoms aren't neighbours or leave their sites."}, "notes": ["Two nearby atoms of unlike elements, from among Cu, La and Mn, were exchanged in a ferromagnetic supercell of 54 atoms that repeats every 10.7 Å, and all atoms were relaxed in the fixed cell.", "An element's sites are numbered in the order in which the structure lists them.", "The remaining notes are on the crystal's structure and ground state.", "Without a U, r²SCAN can turn an insulating sulfide or selenide with moments into a metal, as r²SCAN did GaV₄S₈ in our tests, though most such metals had no gap in HSE06 either.", "r²SCAN can give a metal moments that are too large, or that the real one lacks, and can choose the wrong order."], "values": {"energy_to_exchange_two_nearby_atoms_eV": 0.37}, "structure": {"cell": {"a": 4.086, "b": 17.574, "c": 11.88}, "sites": [["La", "4a", 0, 0.1151, 0], ["La", "4a", 0, 0.1266, 0.3854], ["Cu", "4a", 0, 0.4326, 0.2441], ["Mn", "4a", 0, 0.1977, 0.6791], ["Se", "4a", 0, 0.0521, 0.643], ["Se", "4a", 0, 0.2886, 0.0289], ["Se", "4a", 0, 0.3053, 0.3362], ["Se", "4a", 0, 0.3503, 0.6895], ["Se", "4a", 0, 0.5005, 0.4187]], "relaxed_in": "r²SCAN", "starting_structure": "a calculated one from the Alexandria database"}, "ground_state": {"method": "r²SCAN", "program": "dft", "energy_above_hull_meV_per_atom": 41, "magnetic_order": "ferromagnetic"}, "notes_on_the_results": {"notes": ["The cheapest pair is Cu–Mn (3.16 Å), whose exchange takes 0.37 eV.", "The mean distance to the atoms that were nearest to each site goes from 2.41 to 2.50 Å with Mn on Cu's site (4 Se) and from 2.71 to 2.99 Å with Cu on Mn's site (6 Se, which end at 2.33 to 3.71 Å). Those atoms are each site's nearest before the swap, and needn't be so afterwards. The distances that shorten by 0.4 Å or more, to under 3.6 Å, are 2 Cu–La from 4.42 to 3.47 Å, 1 Mn–Se from 3.60 to 2.63 Å and 1 Cu–Se from 4.49 to 3.37 Å. One Cu atom moves by 1.1 Å.", "The exchanged atoms' moments: Mn +3.8 μB, against +4.2 on its own site. Each is counted in a sphere whose size follows the atom's shortest bond, so part of a change can come from that. It changes the crystal's net moment by −0.51 μB.", "One Mn lies 7.3 Å away, about as far as the supercell reaches, yet its bond to one Se, which is 6.1 Å from the defect, goes from 2.77 to 2.94 Å. So the distortion may be that of the defect and its copies together, and a lone one's may differ. A learned potential (PET-OMat) gave DFT its first guesses, and found no other low minimum by pushing the atoms around this pair, leaving aside any in which it goes back. Also relaxed: La1–Mn (4.08 Å), 0.76 eV higher. That comparison is only on the relaxation's coarser k-points. Further pairs were relaxed only with that potential, which puts La1–Mn (4.42 Å), La2–Mn (3.71 Å), Cu–La1 (3.76 Å) and 2 more higher, though it can misrank them."]}, "run_times": {"this_property": ["The learned potential PET-OMat, relaxations of a supercell with an antisite pair (54 atoms, 7 defect positions): 50 s on 16 vCPUs (Intel Xeon).", "r²SCAN relaxation in a fixed cell, 3 runs (54 atoms, 16 k-points, spin-polarised): from 2.6 min to 3.7 min (both of those: 6 steps) on 16 vCPUs (AMD EPYC), summing to 9.3 min.", "r²SCAN single point, 7 runs (spin-polarised): from 31 s (18 atoms, 48 k-points) to 10 min (54 atoms, 128 k-points) on 16 vCPUs (AMD EPYC), summing to 22 min.", "r²SCAN single point (54 atoms, 128 k-points, spin-polarised): 5.3 min on 32 vCPUs (AMD EPYC).", "Together these used 11 vCPU-hours.", "Its runs, timed or not, include those on the perfect crystal."]}}